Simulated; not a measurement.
{"formula": "Hf2CrIn", "space_group": "P4/mmm", "property": "Bader charges", "method": {"name": "r²SCAN, with Bader's analysis of the density", "program": "our DFT code", "known_error": "In our tests on over 100 crystals, our DFT code's and VASP's mean charges of an element differed by 0.01 e in the median, and by about 0.3 e at most, in perchlorates, where our DFT code's match a calculation with all the electrons."}, "notes": ["A Bader charge is not an oxidation state: in a salt it's usually smaller, and in an alloy it also counts how the atoms share the space.", "Our own script averages the atoms' charges, and gives any maximum of the density on a bond between two like atoms of a non-metal or metalloid to those atoms.", "Electrons between the atoms, as in an electride, count as an atom's unless the density has a maximum there.", "The values leave out spin–orbit coupling.", "The remaining notes are on the crystal's structure and ground state.", "r²SCAN puts the magnetic metals Cr, Fe and Co too low in energy beside many of their compounds, so one that has been made can seem unstable, most of all where that element is among its competing phases.", "r²SCAN can give a metal moments that are too large, or that the real one lacks, and can choose the wrong order."], "values": {"mean_charges_e": {"Hf": 0.89, "Cr": -0.82, "In": -0.96}, "mean_basin_volumes_Å3": {"Hf": 16.9, "Cr": 17.4, "In": 24.8}}, "structure": {"cell": {"a": 3.327, "c": 6.877}, "sites": [["Hf", "2g", 0, 0, 0.2163], ["Cr", "1c", 0.5, 0.5, 0], ["In", "1d", 0.5, 0.5, 0.5]], "relaxed_in": "r²SCAN", "starting_structure": "a calculated one from the Alexandria database"}, "ground_state": {"method": "r²SCAN", "program": "our DFT code", "energy_above_hull_meV_per_atom": 104, "magnetic_order": "antiferromagnetic"}, "run_times": {"this_property": ["Our DFT code, r²SCAN single point with Bader charges (8 atoms, 576 k-points, spin-polarised): 1.9 min on 4 vCPUs (Intel Xeon)."]}}